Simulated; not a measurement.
{"material": "amorphous Si₃N₄ on Ge", "family": "amorphous insulators on silicon, germanium and other cubic channels", "design": {"channel": "Ge", "host": "Si", "guest": null, "share": 0.3, "nitrogen": 1}, "what": "one periodic stack of amorphous Si₃N₄ and Ge(001), with two interfaces", "formula": "Ge88N108Si73", "method": "A stack is periodic, with two abrupt interfaces on Ge(001), and has no native oxide, interlayer, hydrogen or fixed charge. The insulator has just enough extra anions to take the electrons of the faces' cut bonds. The insulator was melted and quenched between the faces by the learned potential PET-MAD, with every mass set to 25 u, under restraints that keep the channel whole, its back bonds free of anions, the anions apart and the film unpolarised. Then r²SCAN relaxed it for up to about eight steps at one k-point, with the channel's inner planes held, and lined up the two sides by the potentials at their atoms. The insulator's edges are medians over 4 cells of the glass alone, which PET-MAD quenched and r²SCAN relaxed. They are from PBE0 with 1/ε∞ of exact exchange, in one snapshot of PET-MAD's zero-point and 300 K vibrations. The channel's edges are HSE06's at r²SCAN's lattice, with the valence edge raised as spin–orbit coupling raises r²SCAN's. The code is our DFT code, but for the channel's lattice and spin–orbit shift and the glass's ε∞, which are VASP's.", "check_against_measurements": {"summary": "This method failed its check, against internal photoemission from one group on 12 channels and photoemission from seven groups on silicon. Between channels, a change in the insulator's conduction edge over the channel's valence edge was 0.68 eV off (root mean square), where 0.5 was allowed and predicting no change gives 0.70. A change of insulator was 0.69 eV off for electrons, against 0.64, and 0.87 for holes, against 0.92. Without silica, both were about twice as far off as predicting no change. Against internal photoemission, the conduction edges of insulators other than silica lay 0.5 eV too low on silicon, on average, and 0.5 eV too high on germanium. Barriers for holes were 0.7 eV too high on average, and Al₂O₃'s and HfO₂'s on silicon 0.9 to 2.3 eV too high. Nine of the alloy channels weren't compared, SiGe among them. The channel's gap, which the barrier for electrons subtracts, is unchecked, as are the density, the permittivity and the bonds.", "properties": {}}, "caveats": ["The potential feels no long-range field, and it sets where the ions near the interface end up, and so the interface's dipole. Melting eight pairs again in r²SCAN moved their mean barriers by up to 0.7 eV, and the standard errors leave that out.", "A stack has a gap if r²SCAN gives it over 0.3 eV at its one k-point. The others are averaged in, and the mean is unsound if they are the majority.", "By our own rule, a cell is partly crystallised if its cations' strongest Bragg peak is over half a perfect crystal's. Glassy ones have 0.15 to 0.4 of it, and some lie between.", "The hybrid's gaps of these glasses can miss those of real films by about 2 eV either way. Silica's is 9.9 eV against a measured 8.9 (Afanas'ev and Stesmans, 2000)."], "this_stack": {"electron_barrier_ev": 1.712, "hole_barrier_ev": 2.325, "r2scan_gap_at_one_k_point_ev": 0.577}, "mean_of_all_stacks": {"electron_barrier_ev": null, "hole_barrier_ev": null, "percent_with_a_gap": 10.0}, "partly_crystallised": false, "strongest_bragg_peak_of_the_cations": 0.19, "mean_atom_of_the_channel_faces": {"bonds_to_insulator_anions": 2.062, "bonds_to_insulator_cations": 0.375, "bonds_along_the_face": 0.0, "share_with_under_four_bonds": 0.125}, "largest_force_left_ev_angstrom": 0.092, "quench_ps": 13.8, "structure_from_learned_potential": {"lattice_angstrom": [[11.361, 0.0, 0.0], [0.0, 11.361, 0.0], [0.0, 0.0, 32.192]], "sites_fractional": [["Ge", 0.0307, 0.0417, 0.4419], ["Ge", 0.2388, 0.2659, 0.4461], ["Ge", 0.0569, 0.5494, 0.4477], ["Ge", 0.2609, 0.7473, 0.4254], ["Ge", 0.5315, 0.02, 0.4274], ["Ge", 0.73, 0.2464, 0.4499], ["Ge", 0.5507, 0.5437, 0.4446], ["Ge", 0.7719, 0.7591, 0.4555], ["Ge", 0.1302, 0.3927, 0.3984], ["Ge", 0.3756, 0.1469, 0.4002], ["Ge", 0.1311, 0.8956, 0.3956], ["Ge", 0.3963, 0.6161, 0.3918], ["Ge", 0.6433, 0.3911, 0.4002], ["Ge", 0.8787, 0.1446, 0.4012], ["Ge", 0.6526, 0.8701, 0.3915], ["Ge", 0.8886, 0.6348, 0.4039], ["Ge", 0.0048, 0.2612, 0.3549], ["Ge", 0.2602, 0.0139, 0.353], ["Ge", 0.0039, 0.7592, 0.355], ["Ge", 0.2562, 0.5007, 0.3515], ["Ge", 0.508, 0.2634, 0.3554], ["Ge", 0.7632, 0.0128, 0.3523], ["Ge", 0.5105, 0.7568, 0.3507], ["Ge", 0.766, 0.5105, 0.3546], ["Ge", 0.125, 0.125, 0.3088], ["Ge", 0.375, 0.375, 0.3088], ["Ge", 0.125, 0.625, 0.3088], ["Ge", 0.375, 0.875, 0.3088], ["Ge", 0.625, 0.125, 0.3088], ["Ge", 0.875, 0.375, 0.3088], ["Ge", 0.625, 0.625, 0.3088], ["Ge", 0.875, 0.875, 0.3088], ["Ge", 0.0, 0.0, 0.2647], ["Ge", 0.25, 0.25, 0.2647], ["Ge", 0.0, 0.5, 0.2647], ["Ge", 0.25, 0.75, 0.2647], ["Ge", 0.5, 0.0, 0.2647], ["Ge", 0.75, 0.25, 0.2647], ["Ge", 0.5, 0.5, 0.2647], ["Ge", 0.75, 0.75, 0.2647], ["Ge", 0.125, 0.375, 0.2206], ["Ge", 0.375, 0.125, 0.2206], ["Ge", 0.125, 0.875, 0.2206], ["Ge", 0.375, 0.625, 0.2206], ["Ge", 0.625, 0.375, 0.2206], ["Ge", 0.875, 0.125, 0.2206], ["Ge", 0.625, 0.875, 0.2206], ["Ge", 0.875, 0.625, 0.2206], ["Ge", 0.0, 0.25, 0.1765], ["Ge", 0.25, 0.0, 0.1765], ["Ge", 0.0, 0.75, 0.1765], ["Ge", 0.25, 0.5, 0.1765], ["Ge", 0.5, 0.25, 0.1765], ["Ge", 0.75, 0.0, 0.1765], ["Ge", 0.5, 0.75, 0.1765], ["Ge", 0.75, 0.5, 0.1765], ["Ge", 0.125, 0.125, 0.1323], ["Ge", 0.375, 0.375, 0.1323], ["Ge", 0.125, 0.625, 0.1323], ["Ge", 0.375, 0.875, 0.1323], ["Ge", 0.625, 0.125, 0.1323], ["Ge", 0.875, 0.375, 0.1323], ["Ge", 0.625, 0.625, 0.1323], ["Ge", 0.875, 0.875, 0.1323], ["Ge", 0.9986, 0.0011, 0.0808], ["Ge", 0.2407, 0.2545, 0.0887], ["Ge", 0.9891, 0.5221, 0.0862], ["Ge", 0.2527, 0.7476, 0.0848], ["Ge", 0.4854, 0.0114, 0.0867], ["Ge", 0.7637, 0.2336, 0.0867], ["Ge", 0.5004, 0.5026, 0.0953], ["Ge", 0.7317, 0.7668, 0.09], ["Ge", 0.1154, 0.3862, 0.0466], ["Ge", 0.3539, 0.1303, 0.0403], ["Ge", 0.1274, 0.8701, 0.0341], ["Ge", 0.3911, 0.6157, 0.0479], ["Ge", 0.6333, 0.3826, 0.059], ["Ge", 0.8747, 0.1219, 0.0263], ["Ge", 0.6136, 0.8912, 0.0429], ["Ge", 0.8515, 0.6738, 0.0381], ["Ge", 0.9584, 0.3237, 0.9938], ["Ge", 0.2071, 0.0286, 0.9881], ["Ge", 0.0037, 0.7954, 0.9726], ["Ge", 0.2864, 0.4713, 0.0067], ["Ge", 0.4977, 0.2756, 0.0157], ["Ge", 0.7647, 0.9296, 0.9877], ["Ge", 0.4974, 0.753, 0.0027], ["Ge", 0.7398, 0.5085, 0.0127], ["N", 0.8236, 0.1715, 0.6855], ["N", 0.1704, 0.6595, 0.4623], ["N", 0.7168, 0.6679, 0.8068], ["N", 0.8659, 0.1649, 0.571], ["N", 0.48, 0.9965, 0.8142], ["Si", 0.046, 0.5177, 0.5931], ["N", 0.585, 0.7089, 0.9555], ["N", 0.9813, 0.8733, 0.9193], ["Si", 0.1543, 0.1243, 0.8205], ["N", 0.9098, 0.3892, 0.6999], ["N", 0.3406, 0.0535, 0.6783], ["N", 0.0012, 0.003, 0.4972], ["N", 0.6081, 0.6931, 0.4658], ["N", 0.9196, 0.8971, 0.5669], ["N", 0.4556, 0.6467, 0.7387], ["N", 0.0733, 0.4998, 0.8191], ["Si", 0.9934, 0.7413, 0.8944], ["N", 0.0222, 0.492, 0.5006], ["Si", 0.4841, 0.7835, 0.761], ["N", 0.7066, 0.2809, 0.7508], ["Si", 0.9859, 0.3798, 0.824], ["Si", 0.1941, 0.1091, 0.9129], ["Si", 0.8711, 0.9098, 0.6717], ["N", 0.0242, 0.2473, 0.6371], ["Si", 0.2395, 0.8908, 0.7771], ["Si", 0.5432, 0.5268, 0.75], ["N", 0.7163, 0.9379, 0.6834], ["N", 0.8255, 0.2179, 0.8251], ["N", 0.3081, 0.8872, 0.6052], ["Si", 0.0072, 0.0171, 0.9079], ["N", 0.7169, 0.7009, 0.6831], ["N", 0.7187, 0.0416, 0.6162], ["Si", 0.2477, 0.7496, 0.5968], ["Si", 0.3083, 0.5247, 0.8821], ["N", 0.5936, 0.2142, 0.5727], ["Si", 0.7595, 0.7419, 0.8496], ["N", 0.995, 0.0306, 0.7931], ["Si", 0.05, 0.6989, 0.747], ["N", 0.0543, 0.3979, 0.955], ["Si", 0.797, 0.5713, 0.7762], ["N", 0.734, 0.2817, 0.9009], ["Si", 0.2648, 0.6901, 0.5038], ["N", 0.8404, 0.4362, 0.8028], ["Si", 0.3165, 0.5191, 0.5741], ["N", 0.0152, 0.6595, 0.9388], ["Si", 0.3059, 0.6837, 0.9465], ["N", 0.3434, 0.8272, 0.7468], ["N", 0.0584, 0.2496, 0.8033], ["Si", 0.9774, 0.2624, 0.5838], ["N", 0.5333, 0.5255, 0.8045], ["Si", 0.8599, 0.2293, 0.8792], ["Si", 0.3982, 0.9386, 0.6441], ["N", 0.8883, 0.7941, 0.6393], ["N", 0.4755, 0.4062, 0.7251], ["N", 0.9331, 0.6545, 0.7774], ["Si", 0.7885, 0.4887, 0.5904], ["N", 0.2488, 0.7762, 0.908], ["N", 0.9392, 0.0148, 0.6414], ["Si", 0.5529, 0.5932, 0.923], ["N", 0.9796, 0.3255, 0.8767], ["N", 0.4687, 0.874, 0.8935], ["Si", 0.7328, 0.324, 0.8011], ["N", 0.2671, 0.3643, 0.493], ["N", 0.3586, 0.7736, 0.4729], ["Si", 0.4607, 0.4061, 0.8208], ["N", 0.6236, 0.6831, 0.8799], ["Si", 0.8598, 0.0247, 0.5948], ["N", 0.8567, 0.7933, 0.9961], ["N", 0.2469, 0.0482, 0.7728], ["N", 0.9746, 0.6399, 0.5716], ["N", 0.6063, 0.8413, 0.7385], ["Si", 0.7287, 0.1944, 0.5459], ["N", 0.6761, 0.3884, 0.6735], ["N", 0.3399, 0.5756, 0.524], ["N", 0.3262, 0.4099, 0.7875], ["N", 0.475, 0.2337, 0.9009], ["N", 0.0787, 0.5088, 0.6448], ["Si", 0.6344, 0.0038, 0.82], ["N", 0.9065, 0.7326, 0.4962], ["N", 0.0802, 0.735, 0.8502], ["Si", 0.348, 0.8848, 0.9268], ["N", 0.584, 0.1394, 0.6921], ["N", 0.2806, 0.8646, 0.8293], ["N", 0.6434, 0.1107, 0.4557], ["N", 0.5981, 0.2591, 0.97], ["N", 0.07, 0.2564, 0.5398], ["Si", 0.5259, 0.3987, 0.6752], ["N", 0.1154, 0.0611, 0.8697], ["Si", 0.017, 0.9697, 0.7456], ["Si", 0.5278, 0.3366, 0.5924], ["N", 0.4608, 0.1962, 0.765], ["Si", 0.9205, 0.6007, 0.5228], ["Si", 0.7814, 0.3157, 0.7033], ["N", 0.076, 0.0761, 0.7084], ["N", 0.2868, 0.6119, 0.8392], ["N", 0.2737, 0.6584, 0.6816], ["N", 0.4008, 0.5936, 0.9176], ["Si", 0.7288, 0.9348, 0.739], ["Si", 0.3978, 0.4379, 0.5131], ["Si", 0.7036, 0.3496, 0.9475], ["Si", 0.3073, 0.6814, 0.7326], ["N", 0.4835, 0.0456, 0.6199], ["N", 0.5408, 0.4522, 0.4941], ["N", 0.466, 0.2967, 0.6413], ["N", 0.3673, 0.8032, 0.9719], ["Si", 0.709, 0.0863, 0.6672], ["N", 0.1875, 0.6232, 0.7594], ["N", 0.8006, 0.5584, 0.6374], ["Si", 0.3646, 0.3185, 0.7458], ["N", 0.1051, 0.8466, 0.755], ["Si", 0.596, 0.8112, 0.9156], ["Si", 0.9879, 0.3888, 0.6573], ["N", 0.5273, 0.5499, 0.6598], ["N", 0.213, 0.0546, 0.5432], ["Si", 0.6673, 0.9982, 0.4917], ["N", 0.0036, 0.6733, 0.6968], ["Si", 0.6745, 0.433, 0.5249], ["N", 0.8752, 0.0816, 0.895], ["Si", 0.6019, 0.1697, 0.7454], ["Si", 0.4915, 0.337, 0.9414], ["Si", 0.4153, 0.6558, 0.6546], ["N", 0.8844, 0.9175, 0.7262], ["Si", 0.5794, 0.6506, 0.8271], ["N", 0.2173, 0.5923, 0.9752], ["N", 0.0835, 0.0873, 0.9491], ["Si", 0.3436, 0.2623, 0.8757], ["N", 0.8158, 0.403, 0.9771], ["N", 0.7872, 0.5351, 0.5358], ["Si", 0.5987, 0.0698, 0.5867], ["N", 0.6822, 0.0458, 0.5403], ["N", 0.1161, 0.7416, 0.6216], ["Si", 0.9776, 0.7769, 0.597], ["N", 0.7362, 0.2978, 0.5064], ["Si", 0.1049, 0.1162, 0.5157], ["Si", 0.2301, 0.1151, 0.7141], ["N", 0.3802, 0.405, 0.8652], ["N", 0.3435, 0.6354, 0.6063], ["N", 0.17, 0.4713, 0.5678], ["Si", 0.4298, 0.8764, 0.841], ["Si", 0.9738, 0.1373, 0.6707], ["Si", 0.253, 0.9287, 0.5581], ["N", 0.9311, 0.4088, 0.5931], ["Si", 0.5022, 0.7929, 0.4764], ["N", 0.6916, 0.5386, 0.7373], ["N", 0.7299, 0.8942, 0.8455], ["Si", 0.6182, 0.8114, 0.6857], ["N", 0.5933, 0.3141, 0.8287], ["Si", 0.1322, 0.392, 0.523], ["Si", 0.6827, 0.5471, 0.677], ["N", 0.4809, 0.805, 0.6592], ["N", 0.3916, 0.3672, 0.9799], ["Si", 0.8584, 0.672, 0.6664], ["N", 0.222, 0.2554, 0.9067], ["N", 0.2649, 0.2559, 0.7162], ["N", 0.3025, 0.1734, 0.8343], ["N", 0.2985, 0.0217, 0.9364], ["Si", 0.4566, 0.1493, 0.6601], ["Si", 0.7484, 0.9966, 0.888], ["N", 0.6502, 0.0891, 0.8633], ["N", 0.8834, 0.6758, 0.8653], ["N", 0.5938, 0.4524, 0.9306], ["N", 0.1344, 0.1542, 0.4641], ["N", 0.703, 0.9126, 0.9296], ["N", 0.6515, 0.4256, 0.5793], ["Si", 0.2204, 0.5247, 0.7999], ["Si", 0.3846, 0.1035, 0.7965], ["Si", 0.9407, 0.1608, 0.7998], ["Si", 0.9095, 0.885, 0.5123], ["Si", 0.9913, 0.6331, 0.8267], ["Si", 0.1233, 0.6444, 0.6642], ["N", 0.2223, 0.7836, 0.5442], ["N", 0.7821, 0.9059, 0.4822], ["N", 0.1711, 0.4896, 0.9003], ["N", 0.6821, 0.0482, 0.7707], ["Si", 0.1036, 0.5409, 0.9455], ["N", 0.4992, 0.7689, 0.8137], ["Si", 0.2264, 0.7455, 0.856], ["N", 0.4111, 0.402, 0.5658], ["Si", 0.1049, 0.3541, 0.9075], ["Si", 0.608, 0.2297, 0.8739], ["N", 0.5334, 0.9335, 0.4815]]}, "structure_after_r2scan": {"lattice_angstrom": [[11.361, 0.0, 0.0], [0.0, 11.361, 0.0], [0.0, 0.0, 32.192]], "sites_fractional": [["Ge", 0.0266, 0.0268, 0.4413], ["Ge", 0.2334, 0.2499, 0.4455], ["Ge", 0.0508, 0.5354, 0.4471], ["Ge", 0.2546, 0.7366, 0.4254], ["Ge", 0.5285, 0.008, 0.4263], ["Ge", 0.7255, 0.2319, 0.449], ["Ge", 0.5434, 0.5302, 0.4442], ["Ge", 0.7658, 0.7441, 0.4546], ["Ge", 0.1282, 0.3816, 0.3986], ["Ge", 0.3752, 0.1383, 0.4007], ["Ge", 0.1297, 0.887, 0.3952], ["Ge", 0.3908, 0.6101, 0.3912], ["Ge", 0.6417, 0.3823, 0.4001], ["Ge", 0.8775, 0.1347, 0.4014], ["Ge", 0.6499, 0.861, 0.391], ["Ge", 0.887, 0.6272, 0.4041], ["Ge", 0.0009, 0.2555, 0.3543], ["Ge", 0.2571, 0.0102, 0.3527], ["Ge", 0.0005, 0.7532, 0.3545], ["Ge", 0.2506, 0.4947, 0.3511], ["Ge", 0.5046, 0.2586, 0.3551], ["Ge", 0.7577, 0.0081, 0.3521], ["Ge", 0.5067, 0.7522, 0.3504], ["Ge", 0.7632, 0.5063, 0.3544], ["Ge", 0.125, 0.125, 0.3088], ["Ge", 0.375, 0.375, 0.3088], ["Ge", 0.125, 0.625, 0.3088], ["Ge", 0.375, 0.875, 0.3088], ["Ge", 0.625, 0.125, 0.3088], ["Ge", 0.875, 0.375, 0.3088], ["Ge", 0.625, 0.625, 0.3088], ["Ge", 0.875, 0.875, 0.3088], ["Ge", 0.0, 0.0, 0.2647], ["Ge", 0.25, 0.25, 0.2647], ["Ge", 0.0, 0.5, 0.2647], ["Ge", 0.25, 0.75, 0.2647], ["Ge", 0.5, 0.0, 0.2647], ["Ge", 0.75, 0.25, 0.2647], ["Ge", 0.5, 0.5, 0.2647], ["Ge", 0.75, 0.75, 0.2647], ["Ge", 0.125, 0.375, 0.2206], ["Ge", 0.375, 0.125, 0.2206], ["Ge", 0.125, 0.875, 0.2206], ["Ge", 0.375, 0.625, 0.2206], ["Ge", 0.625, 0.375, 0.2206], ["Ge", 0.875, 0.125, 0.2206], ["Ge", 0.625, 0.875, 0.2206], ["Ge", 0.875, 0.625, 0.2206], ["Ge", 0.0, 0.25, 0.1765], ["Ge", 0.25, 0.0, 0.1765], ["Ge", 0.0, 0.75, 0.1765], ["Ge", 0.25, 0.5, 0.1765], ["Ge", 0.5, 0.25, 0.1765], ["Ge", 0.75, 0.0, 0.1765], ["Ge", 0.5, 0.75, 0.1765], ["Ge", 0.75, 0.5, 0.1765], ["Ge", 0.125, 0.125, 0.1323], ["Ge", 0.375, 0.375, 0.1323], ["Ge", 0.125, 0.625, 0.1323], ["Ge", 0.375, 0.875, 0.1323], ["Ge", 0.625, 0.125, 0.1323], ["Ge", 0.875, 0.375, 0.1323], ["Ge", 0.625, 0.625, 0.1323], ["Ge", 0.875, 0.875, 0.1323], ["Ge", 0.9949, 0.9974, 0.0805], ["Ge", 0.2455, 0.2477, 0.0887], ["Ge", 0.9869, 0.5077, 0.0861], ["Ge", 0.2508, 0.7446, 0.0848], ["Ge", 0.4872, 0.0077, 0.087], ["Ge", 0.7611, 0.2362, 0.0875], ["Ge", 0.5012, 0.5015, 0.0955], ["Ge", 0.7369, 0.7597, 0.0887], ["Ge", 0.1143, 0.3736, 0.0479], ["Ge", 0.3541, 0.1209, 0.0399], ["Ge", 0.1093, 0.8492, 0.0348], ["Ge", 0.3833, 0.6063, 0.0481], ["Ge", 0.6331, 0.3842, 0.0579], ["Ge", 0.8646, 0.116, 0.028], ["Ge", 0.607, 0.8791, 0.0434], ["Ge", 0.8786, 0.6883, 0.0378], ["Ge", 0.9567, 0.3078, 0.9956], ["Ge", 0.1952, 0.0105, 0.9879], ["Ge", 0.9933, 0.7871, 0.9703], ["Ge", 0.2796, 0.459, 0.0072], ["Ge", 0.4956, 0.2696, 0.0182], ["Ge", 0.7482, 0.9275, 0.9872], ["Ge", 0.4893, 0.7412, 0.0026], ["Ge", 0.7819, 0.4983, 0.0219], ["N", 0.8104, 0.1504, 0.6854], ["N", 0.164, 0.6459, 0.4616], ["N", 0.7054, 0.6517, 0.8063], ["N", 0.8551, 0.1467, 0.5706], ["N", 0.469, 0.9794, 0.8143], ["Si", 0.0362, 0.4983, 0.5929], ["N", 0.576, 0.6967, 0.9553], ["N", 0.9736, 0.8579, 0.9165], ["Si", 0.1527, 0.1151, 0.8217], ["N", 0.8978, 0.3687, 0.6991], ["N", 0.3289, 0.0347, 0.6782], ["N", 0.9975, 0.9849, 0.4968], ["N", 0.6043, 0.6769, 0.4657], ["N", 0.9104, 0.8788, 0.5664], ["N", 0.4411, 0.6284, 0.7389], ["N", 0.0619, 0.4778, 0.8189], ["Si", 0.9829, 0.7235, 0.8933], ["N", 0.0157, 0.4758, 0.5002], ["Si", 0.4704, 0.7659, 0.7602], ["N", 0.6956, 0.261, 0.7507], ["Si", 0.9728, 0.3578, 0.8237], ["Si", 0.1839, 0.0923, 0.9124], ["Si", 0.8569, 0.8886, 0.6699], ["N", 0.011, 0.2269, 0.6367], ["Si", 0.225, 0.8738, 0.7775], ["Si", 0.5301, 0.509, 0.7495], ["N", 0.7018, 0.9173, 0.6822], ["N", 0.8194, 0.2073, 0.8254], ["N", 0.2949, 0.8679, 0.6052], ["Si", 0.997, 0.0022, 0.9059], ["N", 0.7046, 0.6808, 0.6823], ["N", 0.7066, 0.0215, 0.6155], ["Si", 0.2356, 0.7301, 0.5964], ["Si", 0.2999, 0.5079, 0.8821], ["N", 0.5836, 0.1957, 0.5728], ["Si", 0.7483, 0.7247, 0.849], ["N", 0.9595, 0.0033, 0.791], ["Si", 0.0376, 0.6808, 0.7465], ["N", 0.0489, 0.3823, 0.9559], ["Si", 0.7846, 0.554, 0.7756], ["N", 0.7259, 0.2671, 0.9028], ["Si", 0.2577, 0.6731, 0.503], ["N", 0.828, 0.4202, 0.8023], ["Si", 0.3047, 0.4999, 0.5736], ["N", 0.0052, 0.6458, 0.9389], ["Si", 0.297, 0.6684, 0.9465], ["N", 0.3289, 0.8097, 0.747], ["N", 0.0484, 0.225, 0.8042], ["Si", 0.9678, 0.2425, 0.583], ["N", 0.5221, 0.5086, 0.8043], ["Si", 0.8502, 0.2149, 0.8796], ["Si", 0.3859, 0.9195, 0.6434], ["N", 0.8756, 0.7727, 0.6379], ["N", 0.4627, 0.3878, 0.7249], ["N", 0.922, 0.6345, 0.7771], ["Si", 0.7792, 0.4689, 0.5894], ["N", 0.2395, 0.7586, 0.9076], ["N", 0.9251, 0.9952, 0.6409], ["Si", 0.5444, 0.5793, 0.9232], ["N", 0.971, 0.3091, 0.8773], ["N", 0.457, 0.8572, 0.8926], ["Si", 0.7217, 0.307, 0.8005], ["N", 0.2592, 0.3465, 0.493], ["N", 0.354, 0.7564, 0.4735], ["Si", 0.4509, 0.3888, 0.8207], ["N", 0.6129, 0.6683, 0.8795], ["Si", 0.8476, 0.0056, 0.5936], ["N", 0.8492, 0.8034, 0.9949], ["N", 0.2333, 0.0324, 0.775], ["N", 0.9636, 0.6196, 0.5717], ["N", 0.5923, 0.8222, 0.7375], ["Si", 0.7183, 0.1776, 0.5453], ["N", 0.6628, 0.3692, 0.6737], ["N", 0.3282, 0.5569, 0.5241], ["N", 0.3153, 0.3919, 0.7879], ["N", 0.469, 0.22, 0.9029], ["N", 0.0665, 0.4889, 0.6447], ["Si", 0.6235, 0.9876, 0.8194], ["N", 0.8995, 0.7146, 0.4965], ["N", 0.0702, 0.7118, 0.8498], ["Si", 0.3369, 0.8689, 0.926], ["N", 0.5718, 0.1198, 0.6914], ["N", 0.2685, 0.8463, 0.8293], ["N", 0.6408, 0.0958, 0.4552], ["N", 0.5931, 0.2487, 0.9722], ["N", 0.0617, 0.2378, 0.5397], ["Si", 0.5128, 0.3793, 0.6748], ["N", 0.1066, 0.0464, 0.8685], ["Si", 0.9991, 0.9484, 0.745], ["Si", 0.5173, 0.3182, 0.5917], ["N", 0.4502, 0.1778, 0.7646], ["Si", 0.9126, 0.5827, 0.5222], ["Si", 0.7696, 0.2953, 0.7025], ["N", 0.0625, 0.0564, 0.7085], ["N", 0.2765, 0.593, 0.839], ["N", 0.2611, 0.639, 0.6816], ["N", 0.3917, 0.5765, 0.9182], ["Si", 0.7163, 0.9141, 0.7377], ["Si", 0.3888, 0.421, 0.5124], ["Si", 0.6989, 0.3389, 0.9498], ["Si", 0.2936, 0.6638, 0.7324], ["N", 0.4721, 0.0257, 0.6194], ["N", 0.5315, 0.4372, 0.4938], ["N", 0.454, 0.2775, 0.6409], ["N", 0.3582, 0.789, 0.9714], ["Si", 0.6963, 0.0659, 0.6663], ["N", 0.1747, 0.6058, 0.7598], ["N", 0.7882, 0.537, 0.6369], ["Si", 0.3532, 0.3002, 0.7459], ["N", 0.0913, 0.8286, 0.7556], ["Si", 0.5853, 0.7979, 0.9148], ["Si", 0.9749, 0.3687, 0.6561], ["N", 0.5139, 0.5303, 0.6599], ["N", 0.2078, 0.0387, 0.5433], ["Si", 0.6626, 0.9822, 0.4904], ["N", 0.9917, 0.6541, 0.6963], ["Si", 0.6647, 0.4158, 0.5241], ["N", 0.8647, 0.066, 0.8942], ["Si", 0.5908, 0.1502, 0.7445], ["Si", 0.4863, 0.3242, 0.9433], ["Si", 0.4021, 0.6365, 0.6542], ["N", 0.8705, 0.8923, 0.7241], ["Si", 0.5679, 0.6345, 0.8262], ["N", 0.2083, 0.5781, 0.9753], ["N", 0.0719, 0.0692, 0.9479], ["Si", 0.3378, 0.2463, 0.8775], ["N", 0.8137, 0.3869, 0.9799], ["N", 0.7792, 0.5157, 0.5354], ["Si", 0.5878, 0.0511, 0.5858], ["N", 0.6726, 0.0282, 0.5396], ["N", 0.1043, 0.7223, 0.6215], ["Si", 0.9669, 0.7574, 0.5961], ["N", 0.7262, 0.2812, 0.5061], ["Si", 0.1, 0.0989, 0.515], ["Si", 0.216, 0.0966, 0.7132], ["N", 0.372, 0.388, 0.8656], ["N", 0.3306, 0.6154, 0.6064], ["N", 0.1597, 0.4504, 0.5681], ["Si", 0.418, 0.8587, 0.8403], ["Si", 0.9606, 0.117, 0.6703], ["Si", 0.2416, 0.9102, 0.5578], ["N", 0.9208, 0.3891, 0.5934], ["Si", 0.4979, 0.7771, 0.4745], ["N", 0.6785, 0.5216, 0.7371], ["N", 0.7164, 0.8774, 0.8462], ["Si", 0.6053, 0.7907, 0.6848], ["N", 0.5835, 0.2987, 0.8292], ["Si", 0.1235, 0.3738, 0.5223], ["Si", 0.6701, 0.5273, 0.676], ["N", 0.4676, 0.7849, 0.6588], ["N", 0.3857, 0.3552, 0.9814], ["Si", 0.8469, 0.6514, 0.6655], ["N", 0.2134, 0.2391, 0.9071], ["N", 0.2517, 0.2366, 0.7172], ["N", 0.2987, 0.1585, 0.8355], ["N", 0.2881, 0.0055, 0.9364], ["Si", 0.4447, 0.1303, 0.6594], ["Si", 0.7372, 0.9823, 0.8873], ["N", 0.6416, 0.0758, 0.862], ["N", 0.872, 0.6582, 0.8647], ["N", 0.5884, 0.4405, 0.9327], ["N", 0.1296, 0.1385, 0.4641], ["N", 0.6882, 0.9038, 0.9296], ["N", 0.6419, 0.4066, 0.5786], ["Si", 0.2085, 0.5059, 0.7998], ["Si", 0.3753, 0.0862, 0.7966], ["Si", 0.9283, 0.1378, 0.7996], ["Si", 0.9047, 0.867, 0.5116], ["Si", 0.9796, 0.6116, 0.8261], ["Si", 0.1112, 0.6245, 0.6638], ["N", 0.213, 0.765, 0.544], ["N", 0.7774, 0.8891, 0.4823], ["N", 0.1629, 0.474, 0.9008], ["N", 0.6685, 0.0277, 0.7695], ["Si", 0.0946, 0.5264, 0.9456], ["N", 0.4872, 0.7518, 0.813], ["Si", 0.2158, 0.7262, 0.8556], ["N", 0.4022, 0.3852, 0.5655], ["Si", 0.0964, 0.3388, 0.9078], ["Si", 0.6001, 0.2157, 0.8749], ["N", 0.5293, 0.9176, 0.4796]]}, "definitions": "The barrier for holes is the channel's valence edge less the insulator's, and that for electrons is the insulator's conduction edge less the channel's. By our own rule, the glass's valence edge passes over one filled level for every 20 anions, which in oxides usually puts it 0.2 to 0.7 eV under the highest, and with nitrogen can put it further. Its conduction edge passes over up to as many empty levels that are spread over fewer than ten atoms.", "notes_on_the_results": {"why_null": "Most of this design's stacks have no gap, so charge can cross their interfaces and pin the line-up. The mean barriers are left null, as are those of each stack with no gap."}, "run_times": ["r²SCAN and HSE06 on the channel's crystal in our DFT code (8 atoms): 44 s on 16 vCPUs (Intel Xeon).", "melt, quench and vibrations of the glass with PET-MAD, 6 runs (133 atoms): 1,193 to 2,616 s each on 4 vCPUs (AMD EPYC, Intel Xeon).", "r²SCAN relaxation of the glass in our DFT code, 4 runs (133 atoms): 79 to 290 s each on 16 vCPUs (AMD EPYC, Intel Xeon).", "levels of the glass in our DFT code, once with HSE06 and twice with dielectric-dependent PBE0, 4 runs (133 atoms): 159 to 554 s each on 16 vCPUs (AMD EPYC).", "r²SCAN relaxation of the glass in our DFT code, with no result, 2 runs: 426 to 489 s each on 16 vCPUs (AMD EPYC, Intel Xeon).", "melt and quench of the insulator on the channel with PET-MAD, 10 runs (269 atoms): 846 to 1,929 s each on 16 vCPUs (AMD EPYC, Intel Xeon).", "r²SCAN relaxation of the stack in our DFT code, 10 runs (269 atoms): 257 to 773 s each on 16 vCPUs (AMD EPYC, Intel Xeon)."]}